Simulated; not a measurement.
{"formula": "Ba4N2ICl", "space_group": "R-3m", "property": "spin–orbit splittings at the band edges", "method": {"name": "r²SCAN with spin–orbit coupling", "program": "dft", "known_error": "In our tests on 11 semiconductors with no atom heavier than tellurium, r²SCAN's split-off energies were typically 5% under the measured ones (in Carrier and Wei, arXiv:cond-mat/0403409), while its gaps are usually too narrow, and its spin splittings have had only one test against measurement (Sakano et al., arXiv:1205.3005)."}, "notes": ["The bands, and so the gap, were made self-consistent with spin–orbit coupling, with no atom moved.", "The crystal has an inversion, which with time reversal keeps every level twofold, so no band's spins are split.", "Coordinates of k are in the reciprocal axes of the conventional cell.", "The remaining notes are on the crystal's structure and ground state.", "The gap in r²SCAN+rVV10 is typically 20 to 30% too narrow, by our tests."], "values": {"r²SCAN_gap_without_the_coupling_eV": 1.25, "r²SCAN_gap_with_the_coupling_eV": 1.25, "valence_top_at": "zone-boundary point k = (0, 0.5, 1)", "conduction_bottom_at": "zone-boundary point k = (0, 0.5, 1)", "valence_spin_splitting_meV": 0, "valence_spin_splitting_coefficient_α_eV_Å": 0, "conduction_spin_splitting_meV": 0, "conduction_spin_splitting_coefficient_α_eV_Å": 0}, "structure": {"cell": {"a": 4.128, "c": 47.565}, "sites": [["Ba", "6c", 0, 0, 0.1184], ["Ba", "6c", 0, 0, 0.3905], ["N", "6c", 0, 0, 0.2455], ["I", "3a", 0, 0, 0], ["Cl", "3b", 0, 0, 0.5]], "relaxed_in": "r²SCAN+rVV10", "starting_structure": "a calculated one, made by putting other elements into a structure from the Materials Project or the Crystallography Open Database and relaxing it with the learned potential PET-OMat"}, "ground_state": {"method": "r²SCAN+rVV10", "program": "dft", "energy_above_hull_meV_per_atom": 2, "magnetic_order": "none"}, "notes_on_the_results": {"notes": ["Without the coupling, neither edge is a threefold level that lies clear of the other bands, so no split-off energy is given."]}, "run_times": {"this_property": ["r²SCAN single point, 2 runs (8 atoms): 7 s (49 k-points) and 12 s (196 k-points) on 4 vCPUs.", "r²SCAN single point with band energies, 2 runs (8 atoms, 49 k-points): 9 s (bands at 41 k-points) and 12 s (bands at 6 k-points) on 4 vCPUs (Intel Xeon).", "r²SCAN+SOC single point with band energies (8 atoms, 49 k-points, with a search for the band edges over many further k-points): 8 s on 16 vCPUs (AMD EPYC).", "Together these used 4.8 vCPU-minutes."]}}